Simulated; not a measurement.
{"formula": "Ba2ZrMoO6", "space_group": "I4/mmm", "property": "lattice thermal conductivity", "of": {"temperature_K": 300}, "method": {"name": "the phonons' Boltzmann equation with three-phonon, four-phonon and isotope scattering but none by spins, and wave-like tunnelling between branches, on forces from r²SCAN+U", "program": "The DFT code, phono3py 4.13 and FourPhonon 1.3, with our own scripts for the force constants", "known_error": "Our test against measurement left out runs that failed such a check."}, "notes": ["The crystal is taken as perfectly ordered, and any mixing of its elements on one kind of site, as in a solid solution, would usually lower the conductivity, and greatly if their masses differ widely.", "The forces are those of the antiferromagnetic state that was calculated, at 0 K. Heat that the spins carry is left out, and so is their scattering of phonons. That scattering would lower the lattice's part, above all where the spins are disordered. In our test at 300 K, MnF₂, MnO and MnTe, and NiO and Fe₂O₃ with a U, came out at 0.7 to 1.4 times their measured conductivities, but Cr₂O₃ at 3.4 times.", "An element's sites are numbered in the order in which the structure lists them.", "Wavevectors q are in the reciprocal axes of the conventional cell.", "The remaining notes are on the crystal's structure and ground state.", "The gap in r²SCAN+U may be too narrow, but a U on Mo or W can also open a gap in a crystal that is really a metal.", "r²SCAN+U can choose the wrong magnetic order, or give one to a crystal that really has none.", "With a U, an order of the d orbitals can distort a crystal far more than it really does."], "caution": "Some of these results are doubtful; see the notes after them.", "values": {"conductivity_W_per_m_K": null}, "structure": {"cell": {"a": 5.826, "c": 8.394}, "sites": [["Ba", "4d", 0, 0.5, 0.25], ["Zr", "2a", 0, 0, 0], ["Mo", "2b", 0, 0, 0.5], ["O", "4e", 0, 0, 0.2487], ["O", "8h", 0.2553, 0.2553, 0]], "relaxed_in": "r²SCAN+U (U = 2.7 eV on Mo)", "starting_structure": "a calculated one from the Alexandria database"}, "ground_state": {"method": "r²SCAN+U", "program": "dft", "energy_above_hull_meV_per_atom": 2, "magnetic_order": "antiferromagnetic"}, "notes_on_the_results": {"notes": ["Those differ slightly, which adds to the error of any difference between the runs, and can by itself fail a check.", "The conductivity isn't settled, since the fitted force constants miss the harmonic forces by 14.0%, where the limit is 5%. That is a failure of the fit, which in a magnet or a metal can come of the electrons changing their state as the atoms move.", "The fitted force constants miss the cubic forces by 51.9%, where the limit is 25%. That is a failure of the fit, which in a magnet or a metal can come of the electrons changing their state as the atoms move. The solution itself came to 6.28 W/(m K), as a mean over directions. That and the figures below may be far off, and count as no values. The force constants were fitted to the forces in 44 randomly displaced supercells, with Born charges found by perturbation theory with PBEsol+U, on the crystal as relaxed in that, with a U of 4.38 eV on Mo.", "By direction, the solution came to 6.53 W/(m K) in the plane of a and b, and 5.79 along c.", "The heat capacity is 2.42 MJ/(m³ K). In displacements as large as classical thermal motion's, the cubic forces are 18% of the harmonic ones. The strongest bonds set that figure, which says little of a loosely held atom. Over all the modes, most of which carry little heat, the phonons' widths are on average 2.3% of their frequencies. Four-phonon collisions make 4% of the scattering of those that carry the heat.", "Half of the heat is carried by phonons below 108 cm⁻¹, and nine tenths below 267, in a spectrum that reaches 789. Half is carried by free paths of over 8.8 nm, in modes that hold 4.2% of the heat capacity. Half is carried by phonons that are faster than 3.0 km/s, and half by those that live longer than 3.8 ps. These medians follow whichever modes still carry the heat, so more scattering can raise them.", "By frequency, in steps of 50 cm⁻¹ from zero, the shares of the heat are 19, 29, 15, 19, 7, 4 and 3%, with 4% above 350. By branch, counted from the lowest at each wavevector, the first 6 carry 13, 12, 22, 1, 1 and 1%, and the other 24 together 49%.", "These are the 8 modes with the largest shares of the heat on this mesh of 810 wavevectors, each with its number of equivalent wavevectors, its frequency, speed and lifetime, and their joint share: branch 3 at q = (1/9, 0, 0), ×4, 42 cm⁻¹, 6.3 km/s, 33 ps, 5.4%; branch 3 at q = (1/9, 0, 1/5), ×8, 62 cm⁻¹, 5.7 km/s, 19 ps, 5.0%; branch 3 at q = (1/9, 1/9, 1/5), ×8, 73 cm⁻¹, 5.4 km/s, 11 ps, 2.3%; branch 3 at q = (0, 0, 1/5), ×2, 51 cm⁻¹, 5.9 km/s, 22 ps, 2.1%; branch 1 at q = (1/9, 0, 0), ×4, 20 cm⁻¹, 3.1 km/s, 42 ps, 1.7%; branch 1 at q = (1/9, 0, 1/5), ×8, 36 cm⁻¹, 3.3 km/s, 17 ps, 1.6%; branch 3 at q = (1/9, 1/9, 0), ×4, 59 cm⁻¹, 5.7 km/s, 13 ps, 1.6%; branch 2 at q = (1/9, 0, 0), ×4, 25 cm⁻¹, 3.6 km/s, 28 ps, 1.4%. The modes nearest Γ also stand for the longer waves that the mesh misses, so their shares, and those of the lowest frequencies, depend on the mesh.", "It would be 4% higher without four-phonon scattering, 1% higher with one isotope of each element, and 1% lower by relaxation times, which treat every collision as resisting the flow. Tunnelling between modes gives 7% of it, or 0.44 W/(m K), which is left out of the shares of the heat above. Our own correction for the longest sound waves, which phono3py's mesh samples poorly, gives 10% of the conductivity. In grains of 100 nm, whose walls scatter every phonon, it is 5.00 W/(m K), or 80% as much. That includes 0.45 W/(m K) of tunnelling, which was calculated again with the walls' scattering added to the modes' widths. Of the heat in those grains, tunnelling aside, half is carried below 144 cm⁻¹ and nine tenths below 294, and the lowest three branches carry 36%. With tunnelling, the conductivity within such a grain is 5.26 W/(m K) along a, 5.26 along b and 4.50 along c. Tunnelling isn't calculated again for the mean values without four-phonon scattering and with one isotope of each element, but is held at 0.44 W/(m K).", "By the fitted force constants, the lowest optical mode at Γ is 85 cm⁻¹, moving the atoms mostly perpendicular to c, with 100% of its kinetic energy on O (100% on O2); and the lowest mode of the waves that double the cell, at q = (1/2, 0, 1/2), is 86 cm⁻¹, with 89% of its kinetic energy on Ba. A mode can be low because its atoms are heavy, so these shares needn't show which atom is held most loosely.", "A separate calculation of its harmonic spectrum, by frozen waves, found no imaginary mode at its own wavevectors.", "The remaining notes are on the crystal's structure and ground state.", "The crystal's relaxation began in space group Fm-3m with 10 atoms in the primitive cell, and didn't keep that symmetry.", "Against the structure on which the magnetic orders were first compared, the lowest one's relaxation strains the crystal by up to 1.4%."]}, "run_times": {"this_property": ["Drawing of randomly displaced supercells: 1 s on 4 vCPUs (AMD EPYC).", "r²SCAN+U single point, 46 runs (spin-polarised): from 90 s (60 atoms, 2×2×2 k-mesh) to 10 min (100 atoms, 12 k-points) on 16 vCPUs (AMD EPYC), summing to 3.3 h.", "r²SCAN+U single point, with its SCF unconverged (100 atoms, 6 k-points, spin-polarised): 14 min on 16 vCPUs (AMD EPYC).", "r²SCAN+U single point, 2 runs (100 atoms, spin-polarised): 16 min (12 k-points) and 29 min (6 k-points) on 32 vCPUs (Intel Xeon).", "PBEsol+U single point, 5 runs (20 atoms, spin-polarised): from 10 s (36 k-points) to 29 s (150 k-points) on 4 vCPUs (AMD EPYC), summing to 74 s.", "PBEsol+U single point (20 atoms, 256 k-points, spin-polarised): 16 s on 16 vCPUs (AMD EPYC).", "PBEsol+U search for the lowest filling of the orbitals, 2 runs (20 atoms, 8 k-points, spin-polarised, light settings): 7 to 36 s each on 4 vCPUs (AMD EPYC).", "PBEsol+U relaxation (20 atoms, 64 k-points, spin-polarised, 7 steps): 15 s on 16 vCPUs (AMD EPYC).", "PBEsol+U single point with band energies, 2 runs (20 atoms, 150 k-points, spin-polarised): 8 s (bands at 14 k-points) and 13 s (bands at 68 k-points) on 16 vCPUs (AMD EPYC).", "PBEsol+U DFPT permittivity and Born charges with their ground state (20 atoms, 150 k-points, further k-points of its own for the field's response, spin-polarised): 2.2 min on 16 vCPUs (AMD EPYC).", "phono3py and FourPhonon, phonon Boltzmann transport with three-phonon scattering and randomly sampled four-phonon processes, after a fit of force constants to given forces (10 atoms, 810 three-phonon q-points): 2.1 min on 16 vCPUs (Intel Xeon).", "Together these used 83 vCPU-hours."]}}